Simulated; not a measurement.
{"material": "Cmcm V₂B₃(010) on P6₃/mmc Ti₃Al(10-10)", "family": "joints between two conductors", "design": {"substrate": "Ti3Al", "film": "V2B3", "fit": 1}, "method": "One abrupt interface between two stoichiometric slabs in vacuum, at 0 K, with the film strained to the substrate. Indices are on the axes of each space group's standard setting. Each crystal was relaxed beforehand in r²SCAN+rVV10 in VASP. The learned potential PET-MAD ranked its faces and endings, and with D3 chose the arrangement, and but for magnetic metals and some other magnets set the film's thinning and inner displacements and each slab's far face, which DFT holds as they are. r²SCAN+rVV10 in our DFT code (PAW, 480 eV, dipole correction) relaxed up to 6 Å on each side of the interface, and the same atoms of each slab alone, for up to three pairs of endings. The values are those of the pair with the highest work of separation less the cost of its two cuts, which is the potential's less what the bare slabs gain in DFT.", "check_against_measurements": {"summary": "The works were compared with published values for 30 pairs. The 6 pairs of solid elements, whose values rest on estimated surface energies, were 0.27 J/m² off (root mean square), but the 24 of a metal on a carbide, nitride or boride, mostly measured as liquid drops and then raised by 28% (the median by which the solid metals' calculated surface energies exceed their liquids' measured surface tensions), were 1.3 J/m² too high on average, and their differences hardly beat predicting none (1.15 against 1.26 J/m²). The work functions of 41 faces, nearly all of elements, were 0.31 eV off, and 0.11 eV too low on average. Works between other compounds, and the distance, are unchecked. About a fifth of the library was added after this comparison: most of its magnets, ordered alloys and semimetals, every crystal of over 24 atoms, and those with Pr, Nd or a noble gas.", "properties": {"work of separation": {"bar": "missed, with an error in a change of 1.18 J/m², against a bar of 0.45 and 1.44 for predicting no change", "least_change_taken_as_resolved": "1.45 J/m²"}, "contact potential": {"bar": "missed, with an error in a change of 0.41 eV, against a bar of 0.30 and 0.82 for predicting no change", "least_change_taken_as_resolved": "0.45 eV"}}}, "warnings": ["Nothing tests how far the two crystals would react in time, or whether this interface could be grown. Other faces, endings or oxygen contents can give very different values."], "caution": "Some of these results are doubtful; see the notes after them.", "substrate": {"formula": "Ti3Al", "space_group": "P6_3/mmc", "lattice_lengths_A": [5.74, 5.74, 4.624], "face": "(10-10)", "cells_in_the_ending": 1, "outer_planes_before_relaxing": "TiAl, Ti₂ at 0.8 Å, Ti₂ at 2.5 Å", "on_the_relaxed_bare_face": "each element's outermost atom lies at a depth of 0.0 Å for Ti and 0.1 Å for Al", "bare_work_function_eV": 4.22}, "film": {"formula": "V2B3", "space_group": "Cmcm", "lattice_lengths_A": [3.02, 18.328, 2.968], "face": "(010)", "cells_in_the_ending": 1, "outer_planes_before_relaxing": "V, B at 0.7 Å, B at 1.6 Å, V at 2.5 Å", "on_the_relaxed_bare_face": "each element's outermost atom lies at a depth of 0.0 Å for V and 0.5 Å for B", "note": "The lattice lengths are the unstrained crystal's, and the bare levels the strained film's.", "bare_work_function_eV": 4.18}, "fit": "6 cells of V₂B₃(010) on 2 of Ti₃Al(10-10), with [001] along [1-210], in 53.1 Å² and 168 atoms; the film is strained by +2.1% and −3.3% in the plane and +0.2% along its normal", "values": {"work_of_separation_J_per_m2": 4.9, "shortest_distance_across_A": 2.34, "contact_potential_eV": -0.04}, "standard_errors": {"work_of_separation_J_per_m2": 0.01, "contact_potential_eV": 0.34, "shortest_distance_across_A": 0.04}, "definitions": {"work_of_separation_J_per_m2": "The energy to part the interface into two relaxed slabs, with the film still strained.", "shortest_distance_across_A": "The shortest distance between an atom of the substrate and one of the film.", "contact_potential_eV": "The film's work function less the substrate's, on the bare faces that join.", "standard_errors": "Rough allowances for tied endings, a field in a slab, charge in r²SCAN's bands or a semimetal's gap on the k-mesh. They aren't statistical, and leave out the method's own error."}, "search": ["the learned potential PET-MAD, with D3's dispersion, relaxed 32 placings of 2 pairs of endings, and has a work of separation of 5.37 J/m² for this one", "Ti₃Al ends, before relaxing and in one cell of its face, in TiAl, Ti₂ at 0.8 Å, Ti₂ at 2.5 Å", "V₂B₃ ends, before relaxing and in one cell of its face, in V, B at 0.7 Å, B at 1.6 Å, V at 2.5 Å"], "other_endings": ["in the same DFT with Ti₃Al ending in Ti₂, TiAl at 0.8 Å, TiAl at 2.5 Å, which ranks 0.11 J/m² behind: contact potential +0.65 eV and work of separation 4.87 J/m², with a bare work function of 3.54 eV for Ti₃Al and B–Ti nearest across (its joined cell's furthest atom, of Ti, moved 0.39 Å)", "another pair of endings ties with the first, in this ranking or in the potential's alone, so its values could have come first"], "bonding": "shortest distance across 2.34 Å (B–Al, the film's atom first); contacts within 1.17 times their covalent radii and 0.7 Å of both atoms' shortest: B–Al 3.8 per nm² at 2.34 Å, B–Ti 7.5 per nm² at 2.42–2.67 Å, V–Al 15.1 per nm² at 2.55–2.86 Å, V–Ti 33.9 per nm² at 2.62–2.95 Å", "structure": {"cell_A": [[0.0, 5.74, 0.0], [-9.248, 0.0, 0.0], [0.0, 0.0, 44.8]], "symbols": "Ti Al Ti Ti Ti Ti Al Ti Ti Al Ti Ti Ti Ti Al Ti Ti Al Ti Ti Ti Ti Al Ti Ti Al Ti Ti Ti Ti Al Ti Ti Al Ti Ti Ti Ti Al Ti Ti Al Ti Ti Ti Ti Al Ti V B B V B B V B B V V B B V B B V B B V V B B V B B V B B V V B B V B B V B B V V B B V B B V B B V V B B V B B V B B V V B B V B B V B B V V B B V B B V B B V V B B V B B V B B V V B B V B B V B B V V B B V B B V B B V V B B V B B V B B V", "substrate_atoms": 48, "positions_from_the_learned_potential_A": [[-1.16, 0.0, 6.66], [-1.16, 2.87, 6.7], [-3.46, 4.28, 7.52], [-3.47, 1.46, 7.52], [-1.16, 1.44, 9.15], [-1.16, 4.3, 9.16], [-3.47, 2.87, 9.99], [-3.47, 0.0, 10.01], [-1.16, 2.87, 11.6], [-1.16, 5.74, 11.63], [-3.47, 1.41, 12.44], [-3.47, 4.34, 12.44], [-1.16, 4.34, 14.14], [-1.16, 1.41, 14.14], [-3.47, 0.0, 14.95], [-3.47, 2.87, 14.98], [-1.15, 5.74, 16.67], [-1.16, 2.87, 16.64], [-3.42, 4.26, 17.46], [-3.42, 1.49, 17.45], [-1.16, 0.02, 19.77], [-1.15, 2.89, 19.65], [-3.89, 2.87, 19.97], [-3.99, 0.0, 19.88], [-5.78, 0.0, 6.66], [-5.78, 2.87, 6.7], [-8.09, 4.28, 7.52], [-8.09, 1.46, 7.52], [-5.78, 1.44, 9.15], [-5.78, 4.3, 9.16], [-8.1, 2.87, 9.99], [-8.09, 0.0, 10.01], [-5.78, 2.87, 11.6], [-5.78, 5.74, 11.63], [-8.09, 1.41, 12.44], [-8.09, 4.34, 12.44], [-5.78, 4.34, 14.14], [-5.78, 1.41, 14.14], [-8.09, 0.0, 14.95], [-8.09, 2.87, 14.98], [-5.78, 5.74, 16.48], [-5.78, 2.87, 16.43], [-8.14, 4.26, 17.46], [-8.14, 1.49, 17.46], [-5.78, 1.5, 18.72], [-5.78, 4.22, 18.72], [-7.67, 2.87, 19.96], [-7.58, 0.0, 19.87], [-4.24, 2.88, 38.14], [-5.78, 4.31, 37.65], [-2.7, 2.88, 36.66], [-4.23, 4.32, 35.74], [-2.69, 2.88, 34.93], [-5.78, 4.32, 34.06], [-4.24, 2.88, 33.2], [-2.69, 4.32, 32.33], [-2.7, 2.88, 31.38], [-4.24, 4.32, 30.74], [-2.69, 2.88, 29.07], [-4.24, 4.32, 28.43], [-4.24, 2.88, 27.48], [-2.69, 4.32, 26.61], [-4.24, 2.88, 25.77], [-4.24, 4.32, 24.89], [-5.78, 2.88, 24.06], [-4.24, 4.32, 23.17], [-4.23, 2.88, 22.26], [-5.78, 4.28, 21.53], [-1.16, 2.88, 38.14], [-2.7, 4.31, 37.65], [-8.86, 2.88, 36.66], [-1.15, 4.32, 35.74], [-8.86, 2.88, 34.93], [-2.69, 4.32, 34.06], [-1.15, 2.88, 33.2], [-8.86, 4.32, 32.33], [-8.86, 2.88, 31.38], [-1.15, 4.32, 30.74], [-8.86, 2.88, 29.07], [-1.15, 4.32, 28.43], [-1.15, 2.88, 27.48], [-8.86, 4.32, 26.61], [-1.15, 2.88, 25.77], [-1.15, 4.32, 24.9], [-2.7, 2.88, 24.07], [-1.15, 4.31, 23.2], [-1.15, 2.88, 22.25], [-2.66, 4.32, 21.66], [-7.32, 2.88, 38.14], [-8.86, 4.31, 37.65], [-5.78, 2.88, 36.66], [-7.32, 4.32, 35.74], [-5.78, 2.88, 34.93], [-8.86, 4.32, 34.06], [-7.32, 2.88, 33.2], [-5.78, 4.32, 32.33], [-5.78, 2.88, 31.38], [-7.32, 4.32, 30.74], [-5.78, 2.88, 29.07], [-7.32, 4.32, 28.43], [-7.32, 2.88, 27.48], [-5.78, 4.32, 26.61], [-7.31, 2.88, 25.76], [-7.31, 4.32, 24.89], [-8.85, 2.88, 24.07], [-7.31, 4.32, 23.17], [-7.33, 2.88, 22.26], [-8.9, 4.32, 21.66], [-4.24, 0.01, 38.14], [-5.78, 1.44, 37.65], [-2.7, 0.01, 36.66], [-4.23, 1.45, 35.74], [-2.69, 0.01, 34.93], [-5.78, 1.45, 34.06], [-4.24, 0.01, 33.2], [-2.69, 1.45, 32.33], [-2.7, 0.01, 31.38], [-4.24, 1.45, 30.74], [-2.69, 0.01, 29.07], [-4.24, 1.45, 28.43], [-4.24, 0.01, 27.48], [-2.69, 1.45, 26.61], [-4.24, 0.01, 25.77], [-4.24, 1.45, 24.89], [-5.78, 0.01, 24.03], [-4.25, 1.44, 23.17], [-4.25, 0.01, 22.23], [-5.78, 1.49, 21.53], [-1.16, 0.01, 38.14], [-2.7, 1.44, 37.65], [-8.86, 0.01, 36.66], [-1.15, 1.45, 35.74], [-8.86, 0.01, 34.93], [-2.69, 1.45, 34.06], [-1.15, 0.01, 33.2], [-8.86, 1.45, 32.33], [-8.86, 0.01, 31.38], [-1.15, 1.45, 30.74], [-8.86, 0.01, 29.07], [-1.15, 1.45, 28.43], [-1.15, 0.01, 27.48], [-8.86, 1.45, 26.61], [-1.15, 0.01, 25.77], [-1.15, 1.45, 24.9], [-2.7, 0.01, 24.06], [-1.15, 1.45, 23.2], [-1.15, 0.01, 22.26], [-2.65, 1.44, 21.66], [-7.32, 0.01, 38.14], [-8.86, 1.44, 37.65], [-5.78, 0.01, 36.66], [-7.32, 1.45, 35.74], [-5.78, 0.01, 34.93], [-8.86, 1.45, 34.06], [-7.32, 0.01, 33.2], [-5.78, 1.45, 32.33], [-5.78, 0.01, 31.38], [-7.32, 1.45, 30.74], [-5.78, 0.01, 29.07], [-7.32, 1.45, 28.43], [-7.32, 0.01, 27.48], [-5.78, 1.45, 26.61], [-7.31, 0.01, 25.77], [-7.31, 1.45, 24.89], [-8.85, 0.01, 24.06], [-7.31, 1.44, 23.17], [-7.3, 0.01, 22.22], [-8.9, 1.44, 21.66]], "relaxed_positions_A": [[-1.16, 0.0, 6.66], [-1.16, 2.87, 6.7], [-3.46, 4.28, 7.52], [-3.47, 1.46, 7.52], [-1.16, 1.44, 9.15], [-1.16, 4.3, 9.16], [-3.47, 2.87, 9.99], [-3.47, 0.0, 10.01], [-1.16, 2.87, 11.6], [-1.16, 5.74, 11.63], [-3.47, 1.41, 12.44], [-3.47, 4.34, 12.44], [-1.16, 4.34, 14.14], [-1.16, 1.41, 14.14], [-3.47, 0.0, 14.95], [-3.47, 2.87, 14.98], [-1.15, 5.74, 16.73], [-1.16, 2.87, 16.66], [-3.44, 4.25, 17.44], [-3.44, 1.5, 17.44], [-1.16, 0.02, 19.78], [-1.15, 2.89, 19.59], [-3.88, 2.87, 19.95], [-3.9, 0.0, 19.84], [-5.78, 0.0, 6.66], [-5.78, 2.87, 6.7], [-8.09, 4.28, 7.52], [-8.09, 1.46, 7.52], [-5.78, 1.44, 9.15], [-5.78, 4.3, 9.16], [-8.1, 2.87, 9.99], [-8.09, 0.0, 10.01], [-5.78, 2.87, 11.6], [-5.78, 5.74, 11.63], [-8.09, 1.41, 12.44], [-8.09, 4.34, 12.44], [-5.78, 4.34, 14.14], [-5.78, 1.41, 14.14], [-8.09, 0.0, 14.95], [-8.09, 2.87, 14.98], [-5.78, 5.74, 16.48], [-5.78, 2.87, 16.46], [-8.12, 4.24, 17.44], [-8.11, 1.5, 17.44], [-5.78, 1.48, 18.74], [-5.78, 4.26, 18.74], [-7.67, 2.87, 19.95], [-7.66, 0.0, 19.84], [-4.24, 2.88, 38.19], [-5.78, 4.31, 37.7], [-2.7, 2.88, 36.71], [-4.24, 4.31, 35.8], [-2.7, 2.88, 34.98], [-5.78, 4.31, 34.11], [-4.24, 2.88, 33.25], [-2.7, 4.31, 32.39], [-2.7, 2.88, 31.43], [-4.24, 4.31, 30.79], [-2.7, 2.88, 29.13], [-4.24, 4.31, 28.48], [-4.24, 2.88, 27.53], [-2.69, 4.31, 26.66], [-4.24, 2.88, 25.81], [-4.24, 4.32, 24.92], [-5.78, 2.88, 24.08], [-4.24, 4.32, 23.19], [-4.22, 2.88, 22.27], [-5.78, 4.29, 21.55], [-1.16, 2.88, 38.19], [-2.7, 4.31, 37.7], [-8.86, 2.88, 36.71], [-1.15, 4.31, 35.8], [-8.86, 2.88, 34.98], [-2.7, 4.31, 34.11], [-1.15, 2.88, 33.25], [-8.86, 4.31, 32.39], [-8.86, 2.88, 31.43], [-1.16, 4.31, 30.79], [-8.86, 2.88, 29.13], [-1.15, 4.31, 28.48], [-1.15, 2.88, 27.53], [-8.86, 4.31, 26.66], [-1.15, 2.88, 25.81], [-1.15, 4.31, 24.94], [-2.7, 2.88, 24.1], [-1.15, 4.31, 23.22], [-1.15, 2.88, 22.25], [-2.66, 4.33, 21.66], [-7.32, 2.88, 38.19], [-8.86, 4.31, 37.7], [-5.78, 2.88, 36.71], [-7.32, 4.31, 35.8], [-5.78, 2.88, 34.98], [-8.86, 4.31, 34.11], [-7.32, 2.88, 33.25], [-5.78, 4.31, 32.39], [-5.78, 2.88, 31.43], [-7.32, 4.31, 30.79], [-5.78, 2.88, 29.13], [-7.32, 4.31, 28.48], [-7.32, 2.88, 27.53], [-5.78, 4.31, 26.66], [-7.31, 2.88, 25.81], [-7.31, 4.32, 24.92], [-8.86, 2.88, 24.1], [-7.31, 4.32, 23.19], [-7.33, 2.88, 22.27], [-8.9, 4.33, 21.66], [-4.24, 0.01, 38.19], [-5.78, 1.44, 37.7], [-2.7, 0.01, 36.71], [-4.24, 1.44, 35.8], [-2.7, 0.01, 34.98], [-5.78, 1.44, 34.11], [-4.24, 0.01, 33.25], [-2.7, 1.44, 32.39], [-2.7, 0.01, 31.43], [-4.24, 1.44, 30.79], [-2.7, 0.01, 29.13], [-4.24, 1.44, 28.48], [-4.24, 0.01, 27.53], [-2.69, 1.44, 26.66], [-4.24, 0.01, 25.81], [-4.24, 1.44, 24.92], [-5.78, 0.01, 24.07], [-4.24, 1.44, 23.19], [-4.25, 0.01, 22.24], [-5.78, 1.46, 21.55], [-1.16, 0.01, 38.19], [-2.7, 1.44, 37.7], [-8.86, 0.01, 36.71], [-1.15, 1.44, 35.8], [-8.86, 0.01, 34.98], [-2.7, 1.44, 34.11], [-1.15, 0.01, 33.25], [-8.86, 1.44, 32.39], [-8.86, 0.01, 31.43], [-1.16, 1.44, 30.79], [-8.86, 0.01, 29.13], [-1.15, 1.44, 28.48], [-1.15, 0.01, 27.53], [-8.86, 1.44, 26.66], [-1.15, 0.01, 25.81], [-1.15, 1.44, 24.94], [-2.7, 0.01, 24.09], [-1.15, 1.45, 23.22], [-1.15, 0.01, 22.27], [-2.66, 1.43, 21.66], [-7.32, 0.01, 38.19], [-8.86, 1.44, 37.7], [-5.78, 0.01, 36.71], [-7.32, 1.44, 35.8], [-5.78, 0.01, 34.98], [-8.86, 1.44, 34.11], [-7.32, 0.01, 33.25], [-5.78, 1.44, 32.39], [-5.78, 0.01, 31.43], [-7.32, 1.44, 30.79], [-5.78, 0.01, 29.13], [-7.32, 1.44, 28.48], [-7.32, 0.01, 27.53], [-5.78, 1.44, 26.66], [-7.31, 0.01, 25.81], [-7.31, 1.44, 24.92], [-8.86, 0.01, 24.09], [-7.31, 1.44, 23.19], [-7.31, 0.01, 22.24], [-8.9, 1.43, 21.66]], "largest_force_eV_per_A": 0.045}, "notes_on_the_results": {"warnings": ["The joined cell has rearranged, moving an atom of Ti in Ti₃Al by 1.6 Å, and another search could end elsewhere."]}, "run_times": ["structure search with the learned potential PET-MAD and D3 (168 atoms): 172 s on 16 vCPUs (Intel Xeon).", "r²SCAN+rVV10 relaxation of a slab in our DFT code, 5 runs (48 to 168 atoms): 51 to 735 s each on 16 vCPUs (Intel Xeon).", "r²SCAN+rVV10 single point of a slab in our DFT code, 5 runs (48 to 168 atoms): 66 to 1,133 s each on 16 vCPUs (Intel Xeon)."]}